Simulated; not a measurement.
{"formula": "HfZr3C2Sb2", "space_group": "P3m1", "property": "orbital make-up of the electronic states", "method": {"name": "r²SCAN, with Löwdin's projections of the states", "program": "our DFT code", "known_error": "In our tests on 61 crystals, our DFT code and VASP agreed within 0.05 eV on a centre and 1 point on a share nine times in ten, but another choice of orbitals often changes a share by 10 to 60% of itself, and typically moves a centre by 0.1 eV, or by 0.3 for an early metal's d and 0.7 for a metal's p."}, "notes": ["Our DFT code projects the states on free atoms' orbitals, made orthogonal by Löwdin's method, and our own script averages over energy, so counts and shares are approximate.", "A shell's centre is the mean energy of the middle 80% of its filled states, over all its element's atoms, and its marks are the means around their 10% and 90% points. Its count includes its share of the bonds, so a formally empty shell has one too.", "Energies are from the Fermi level, and states are counted down to −17 eV. A shell may have gaps between its marks, so its centre is a mean and needn't be a level. Weight in a distant band can pull a mark far out, and the centre too.", "Densities of states are of both spins, and are converged to about 5%, except beside narrow peaks and in dips. Those at the Fermi level are averaged over about 0.1 eV, so beside a steep edge they take in its tail.", "The rest of the states lies in shells that aren't named, such as most elements' outer s, or in no orbital, as between the atoms. Most metals' empty p shells aren't projected on, so their neighbours' counts and shares take in part of that weight.", "These states are calculated without spin–orbit coupling, which would split Hf 5d and Sb 5p."], "structure": {"cell": {"a": 3.449, "c": 13.873}, "sites": [["Hf", "1a", 0, 0, 0], ["Zr", "1a", 0, 0, 0.3234], ["Zr", "1b", "1/3", "2/3", 0.4995], ["Zr", "1b", "1/3", "2/3", 0.8262], ["C", "1c", "2/3", "1/3", 0.4113], ["C", "1c", "2/3", "1/3", 0.9166], ["Sb", "1a", 0, 0, 0.6629], ["Sb", "1b", "1/3", "2/3", 0.1603]], "relaxed_in": "r²SCAN", "starting_structure": "a calculated one from the Open Quantum Materials Database"}, "values": {"filled_shells": {"Hf 5d": {"electrons_per_atom": 3.0, "centre_eV": null, "lower_mark_eV": null, "upper_mark_eV": -0.5}, "Zr 4d": {"electrons_per_atom": 3.0, "centre_eV": null, "lower_mark_eV": null, "upper_mark_eV": -0.5}, "C 2p": {"electrons_per_atom": 3.3, "centre_eV": -3.42, "lower_mark_eV": -4.9, "upper_mark_eV": -2.6}, "Sb 5s": {"electrons_per_atom": 1.6, "centre_eV": -9.9, "lower_mark_eV": -11.6, "upper_mark_eV": -6.2}, "Sb 5p": {"electrons_per_atom": 3.5, "centre_eV": -3.37, "lower_mark_eV": -6.1, "upper_mark_eV": -0.8}}, "states_at_the_fermi_level_per_eV_per_atom": 0.48, "mean_states_per_eV_per_atom_in_ranges_from_the_fermi_level": {"−1.5 to 0 eV": 0.37, "−0.3 to 0 eV": 0.54, "0 to 0.3 eV": 0.44, "0 to 1.5 eV": 0.42}, "shares_at_the_fermi_level_percent": {"Zr 4d": 46, "Sb 5p": 30, "Hf 5d": 13, "C 2p": 5, "Sb 5s": 1, "the rest": 4}, "states_at_the_fermi_level_per_eV_per_atom_of_its_element": {"Hf 5d": 0.51, "Zr 4d": 0.59, "C 2p": 0.097, "Sb 5s": 0.024, "Sb 5p": 0.57}}, "ground_state": {"method": "r²SCAN", "program": "our DFT code", "energy_above_hull_meV_per_atom": 47, "magnetic_order": "none"}, "notes_on_the_results": {"notes": ["Part of Hf 5d lies far down, among the s bands, which pull its lower mark down to −9.1 eV, and can pull its centre too, which comes out at −3.31 eV, so neither is given as a value.", "Part of Zr 4d lies far down, among the s bands, which pull its lower mark down to −8.0 eV, and can pull its centre too, which comes out at −2.86 eV, so neither is given as a value.", "Within 1.5 eV of the Fermi level the density of states, per eV and atom and averaged over about 0.1 eV, is highest (0.56) at −0.15 eV. Within 1.5 eV of the Fermi level it is lowest (0.22) at −1.20 eV."]}, "run_times": {"this_property": ["Our DFT code, r²SCAN single point with density of states (8 atoms, 432 k-points, 2,420-point k-mesh for the density of states): 24 s on 16 vCPUs (AMD EPYC)."]}}